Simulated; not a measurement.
{"formula": "MgMnV4O12", "space_group": "C2", "property": "magnetic ordering temperature, exchange couplings and magnons", "method": {"name": "r²SCAN+U (U = 1.7 eV on Mn and 1 eV on V) fit to collinear orders' energies, with a classical Monte Carlo", "program": "The DFT code and UppASD 6.0.2", "known_error": "On oxides and fluorides with a U it was mostly too low, and came within a quarter of the measured ordering temperature for 7 of 9 in our first test but only 1 of 11 in a second, where it gave 0.1 to 2 times the measured one, and it was far too high for a ferromagnetic iodide."}, "notes": ["These values belong to the calculated collinear order, which may well not be the real one, and another order would have others.", "The couplings are from the energies of collinear orders, with the relaxed crystal held. 10 runs were made, in cells of up to 36 atoms. The k-meshes have 18 to 24 points.", "The Curie–Weiss temperature is much rougher than an ordering temperature, and can have the wrong sign where couplings compete.", "A coupling's neighbours are the number of such pairs that an atom of its first site has, on average.", "With the same couplings, quantum spins S would have mean-field and Curie–Weiss temperatures (S + 1)/S times as large as these classical ones.", "With a U the couplings and magnons may still be too strong. Classical spins order too low, which can hide that in the temperature.", "The remaining notes are on the crystal's structure and ground state.", "In our tests on oxides of divalent Mn or Ni, the gap in r²SCAN with a U was mostly too narrow, by up to 1.8 eV.", "r²SCAN+U can choose the wrong magnetic order, or give one to a crystal that really has none."], "caution": "The crystal's structure or ground state is in some doubt; see the notes after the results.", "values": {"curie_temperature_K": 6.8, "mean_field_temperature_K": 12, "curie_weiss_temperature_K": 12, "model_keeps_the_order": true, "magnon_bandwidth_meV": 2.6, "spin_wave_stiffness_meV_Å2": 4.1, "exchange_stiffness_pJ_per_m": 0.03, "mean_spins_with_what_they_induce_μB": {"Mn": 5.0}, "chief_couplings": [{"pair": "Mn–Mn", "distance_Å": 5.81, "neighbours": 2, "J_meV": -0.1}, {"pair": "Mn–Mn", "distance_Å": 6.77, "neighbours": 4, "J_meV": 0.76}, {"pair": "Mn–Mn", "distance_Å": 7.67, "neighbours": 4, "J_meV": 0.07}]}, "structure": {"cell": {"a": 10.07, "b": 9.054, "c": 5.814, "beta": 110.85}, "sites": [["Mg", "2a", 0, 0, 0], ["Mn", "2b", 0, 0.8253, 0.5], ["V", "4c", 0.2017, 0.3229, 0.9932], ["V", "4c", 0.2032, 0.5014, 0.4971], ["O", "4c", 0.1182, 0.9897, 0.383], ["O", "4c", 0.1196, 0.835, 0.8957], ["O", "4c", 0.1366, 0.407, 0.6996], ["O", "4c", 0.1413, 0.4191, 0.202], ["O", "4c", 0.1466, 0.1511, 0.9734], ["O", "4c", 0.1503, 0.6743, 0.4736]], "relaxed_in": "r²SCAN+U (U = 1.7 eV on Mn and 1 eV on V)", "starting_structure": "a calculated one from the Materials Project"}, "ground_state": {"method": "r²SCAN+U", "program": "dft", "energy_above_hull_meV_per_atom": 0, "magnetic_order": "ferromagnetic", "kind_of_order_is_decided_in_this_method": false}, "notes_on_the_results": {"notes": ["They are fitted to E = −Σ J e·e over pairs of unit vectors, so a positive J favours parallel spins. There are 4 couplings, out to 9.1 Å, which take in those of longer bonds. Of the couplings, 1 is too small to tell from none, and taken as none. The fit misses the energies by 0.00 meV per spin, where those energies span 3.3 meV per spin.", "All of one atom's couplings add up to: Mn +3.10 meV.", "In the model this order is stable against every small turn, so no spiral, canting or other order lies lower.", "The magnons are from linear spin-wave theory without anisotropy. Their stiffness is the geometric mean of three principal values that run from 0.32 to 16 meV Å².", "The remaining notes are on the crystal's structure and ground state.", "The crystal's relaxation began in space group P1 with 18 atoms in the primitive cell, and ended within 0.03 Å of the higher symmetry of space group C2.", "The magnetic order is undecided, since the lowest states are too close to rank with confidence.", "The gap depends on the order: in r²SCAN+U and on the same k-points, another state, with opposed spins and no net moment, has a gap that is 0.06 eV wider."]}, "run_times": {"this_property": ["r²SCAN+U single point, 10 runs (36 atoms, spin-polarised): from 19 s (18 k-points) to 31 s (24 k-points) on 16 vCPUs (AMD EPYC), summing to 4.3 min.", "UppASD, classical Heisenberg Monte Carlo temperature scan with the model's ground state and spin waves (1 spin and 5 couplings per cell, supercells of some thousands of spins): 24 s on 16 vCPUs (AMD EPYC).", "Together these used 75 vCPU-minutes."]}}